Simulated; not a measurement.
{"formula": "Pu(OH)2Cl", "space_group": "P2_1/m", "property": "band gap", "method": {"name": "HSE06, without phonons or spin–orbit coupling", "program": "dft", "known_error": "We have no test on such magnets, and in our tests on four magnetic dioxides of actinides HSE06 missed the measured gap by 0.3 eV on average."}, "notes": ["Whether the gap is direct is judged in the zone of the magnetic cell, which is twice as large as the crystal's primitive cell and folds its bands.", "HSE06 with spin–orbit coupling isn't set up here for magnets.", "Spin–orbit coupling, which is left out, splits a partly filled f shell, and may change this gap markedly.", "The remaining notes are on the crystal's structure and ground state.", "A partly filled 5f shell has several states in r²SCAN, and a calculation can end in one that is up to 0.1 eV per atom above the lowest, with another gap and another ranking of the magnetic orders.", "r²SCAN puts the filled 5f levels of plutonium too high and the empty ones too low, so the real gap may be much wider than r²SCAN's, as it was by 1.5 to 2 eV in our tests of three dioxides.", "The ground state's two gaps alone don't show whether spin–orbit coupling has inverted the bands.", "r²SCAN can choose the wrong magnetic order, or give one to a crystal that really has none."], "caution": "The crystal's structure or ground state is in some doubt; see the notes after the results.", "values": {"band_gap_eV": 3.29, "gap_type": "direct", "least_direct_gap_eV": 3.29, "band_gap_with_spin_orbit_eV": null}, "structure": {"cell": {"a": 6.196, "b": 3.901, "c": 6.851, "beta": 113.57}, "sites": [["Pu", "2e", 0.1835, 0.25, 0.3631], ["O", "2e", 0.0779, 0.25, 0.6647], ["O", "2e", 0.6041, 0.25, 0.425], ["H", "2e", 0.2065, 0.25, 0.8036], ["H", "2e", 0.615, 0.25, 0.2882], ["Cl", "2e", 0.7437, 0.25, 0.9447]], "relaxed_in": "r²SCAN", "starting_structure": "a calculated one from the Open Quantum Materials Database"}, "ground_state": {"method": "r²SCAN", "program": "dft", "energy_above_hull_meV_per_atom": 0, "band_gap_eV": 0.77, "band_gap_with_spin_orbit_eV": 0.51, "magnetic_order": "antiferromagnetic", "kind_of_order_is_decided_in_this_method": false}, "notes_on_the_results": {"notes": ["The remaining notes are on the crystal's structure and ground state.", "The ground state's moments on plutonium are the spins alone, without the orbital moments that spin–orbit coupling brings. The real moments on plutonium, and their order, may be quite different, or they may vanish.", "The magnetic order is undecided, since the lowest states are too close to rank with confidence.", "The gap depends on the order: in r²SCAN and on the same k-points, another state, with a net moment of 5.0 μB per formula unit, has a gap that is 0.12 eV narrower."]}, "run_times": {"this_property": ["HSE06 single point with band energies, 2 runs (24 atoms, 30 k-points, bands at 7 k-points, spin-polarised): 5.0 to 12 min each on 16 vCPUs.", "PBEsol+U single point, 2 runs (24 atoms, 8 k-points, spin-polarised): 14 to 21 s each on 4 vCPUs (Intel Xeon).", "PBEsol+U search for the lowest filling of the orbitals (24 atoms, 8 k-points, spin-polarised, light settings): 52 s on 4 vCPUs (Intel Xeon).", "Together these used 4.7 vCPU-hours."]}}